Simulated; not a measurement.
{"formula": "CoRh4Pt5", "space_group": "Pmmm", "property": "magnetic moments under pressure", "method": {"name": "r²SCAN, from cells of slightly less and more volume with the shape and atoms relaxed, at 0 K", "program": "dft", "known_error": "In our tests of r²SCAN on three strongly magnetic metals, the net moment's fall with pressure was within 12% of the measured one in two of them, but three times too small in YFe₂, and in 29 crystals whose d ln m/d ln V was 1 or more, another meta-GGA found no magnetic order in half, and typically differed by a factor of two in the rest."}, "notes": ["The values leave out spin–orbit coupling.", "The remaining notes are on the crystal's structure and ground state.", "r²SCAN puts the magnetic metals Cr, Fe and Co too low in energy beside many of their compounds, so one that has been made can seem unstable, most of all where that element is among its competing phases.", "The magnetic orders were compared without spin–orbit coupling, which is strong on Rh, and can change which is lowest.", "r²SCAN can give a metal moments that are too large, or that the real one lacks, and can choose the wrong order."], "structure": {"cell": {"a": 2.723, "b": 3.869, "c": 13.623}, "sites": [["Co", "1a", 0, 0, 0], ["Rh", "2q", 0, 0, 0.1973], ["Rh", "2q", 0, 0, 0.3994], ["Pt", "1h", 0.5, 0.5, 0.5], ["Pt", "2t", 0.5, 0.5, 0.0964], ["Pt", "2t", 0.5, 0.5, 0.2972]], "relaxed_in": "r²SCAN", "starting_structure": "a calculated one from the Alexandria database"}, "values": {"log_moment_slope_with_log_volume": 4.6, "hydrostatic_bulk_modulus_GPa": 249}, "ground_state": {"method": "r²SCAN", "program": "dft", "energy_above_hull_meV_per_atom": 27, "magnetic_order": "antiferromagnetic"}, "notes_on_the_results": {"notes": ["With 2% less and more volume (steps of 0.02 in ln V), and the shape and atoms relaxed, in the same magnetic order, the pressure changes by +5.28 and −4.67 GPa, which is a bulk modulus of 249 GPa. Each 1% of volume changes a by 0.32%, b by 0.40% and c by 0.28%.", "The integral of the spin density's size, which is 0.55 μB per atom, changes by −8.02% when squeezed and by +10.39% when stretched, so d ln m/d ln V is 4.60."]}, "run_times": {"this_property": ["r²SCAN relaxation in a fixed cell, 8 runs (20 atoms, 396 k-points, spin-polarised): from 97 s (2 steps) to 4.3 min (3 steps) on 16 vCPUs (Intel Xeon), summing to 22 min."]}}